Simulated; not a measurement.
{"formula": "Ba2PuAmO6", "space_group": "Immm", "property": "electric field gradients and quadrupole couplings", "method": {"name": "r²SCAN+U (U = 1 eV on Pu)", "program": "dft", "known_error": "In our tests on 74 crystals, none a known magnet or with a U, 83 quadrupole couplings lay typically 10% from the measured ones, but small ones can be far off, and in four salts with nearly degenerate d orbitals Fe's Mössbauer splittings were mostly 1.6 to 3 times too large."}, "notes": ["The gradients are for atoms at rest. Vzz is the tensor's principal value of largest size. A coupling is the size of eQVzz/h, for the isotope's tabulated quadrupole moment Q (Stone, IAEA, INDC(NDS)-0833, 2021). A site's number counts its element's sites in the structure's order.", "Spin–orbit coupling is left out, which can move the gradients at and beside Pu and Am. In our tests it moved some heavy elements' by next to nothing, and Bi's in Bi₂Se₃ by over half.", "The gradients are those of the magnetic state, whose order, uneven filling of the orbitals or slight distortion can give a site a gradient or an asymmetry that the structure's symmetry forbids. Where it makes a site's atoms differ, the largest is given. An NQR line leaves out the hyperfine field of that order, which would split it.", "The remaining notes are on the crystal's structure and ground state.", "Nearly all the compounds of Am from which the hull is built are copies of like elements' compounds, so a missing competing phase is likelier than usual.", "A partly filled 5f shell has several states in r²SCAN, and a calculation can end in one that is up to 0.1 eV per atom above the lowest, with another gap and another ranking of the magnetic orders. In our tests against measurement, r²SCAN bound trivalent americium too weakly, by about 0.8 eV for each Am atom, and tetravalent by 0.4. So it can make americium divalent where it really isn't.", "The ground state's moments on plutonium and americium are the spins alone, without the orbital moments that spin–orbit coupling brings. The real moments on plutonium and americium, and their order, may be quite different, or they may vanish.", "r²SCAN puts the filled 5f levels of americium too high and the empty ones too low, so the real gap may be much wider than r²SCAN's, as it was by 1.5 to 2 eV in our tests of three dioxides.", "r²SCAN+U can choose the wrong magnetic order, or give one to a crystal that really has none."], "caution": "Some of these results are doubtful; see the notes after them.", "structure": {"cell": {"a": 6.223, "b": 6.281, "c": 8.772}, "sites": [["Ba", "4i", 0, 0, 0.2368], ["Pu", "2b", 0, 0.5, 0.5], ["Am", "2d", 0.5, 0, 0.5], ["O", "4j", 0.5, 0, 0.2521], ["O", "8n", 0.242, 0.2395, 0]], "relaxed_in": "r²SCAN+U (U = 1 eV on Pu)", "starting_structure": "a guess, made by putting other elements into another crystal's structure, with its cell estimated from like compounds, by learned potentials and a fit to DFT's volumes"}, "values": {"sites": {"Ba": {"Vzz_1e21_V_per_m2": 0.41, "asymmetry": 0.29, "isotope": "137Ba", "quadrupole_coupling_size_MHz": 2.37, "highest_NQR_line_MHz": 1.2}, "Pu": {"Vzz_1e21_V_per_m2": null}, "Am": {"Vzz_1e21_V_per_m2": null}, "O1": {"Vzz_1e21_V_per_m2": -0.88, "asymmetry": 0.31, "Vzz_axis": "along b", "isotope": "17O", "quadrupole_coupling_size_MHz": 0.547, "highest_NQR_line_MHz": 0.161}, "O2": {"Vzz_1e21_V_per_m2": -0.67, "asymmetry": 0.31, "Vzz_axis": "at 29° to its shortest bond (to Pu)", "isotope": "17O", "quadrupole_coupling_size_MHz": 0.413, "highest_NQR_line_MHz": 0.122}}}, "ground_state": {"method": "r²SCAN+U", "program": "dft", "energy_above_hull_meV_per_atom": 40, "magnetic_order": "ferromagnetic"}, "notes_on_the_results": {"notes": ["In 10²¹ V/m², Vzz comes out as −30.4 (asymmetry 0.33) at Pu and +24.9 (asymmetry 0.93) at Am. That isn't given as a value, since the f shell may be partly filled, and this calculation can't be relied on for which of its orbitals are filled.", "By Löwdin's projections, O1's p orbital along the axis of Vzz holds 1.66 electrons, and the two across it 1.60 each on average; O2's p orbital along the axis of Vzz holds 1.61 electrons, and the two across it 1.63 each on average. These counts move charge from anions to cations, so they compare only between sites with like neighbours, and to about 0.03 electron. In our tests an imbalance of under 0.2 electron followed the gradient poorly.", "Where the asymmetry is near 1, Vzz's sign and axis say little.", "The remaining notes are on the crystal's structure and ground state.", "The crystal's relaxation began in space group Fm-3m with 10 atoms in the primitive cell, and didn't keep that symmetry.", "The electrons with a U may settle in several states, and this is the lowest that a search found in this cell. An order of f orbitals can distort a crystal far more here than it really does."]}, "run_times": {"this_property": ["r²SCAN+U single point with electric field gradients (10 atoms, 6×6×6 k-mesh, spin-polarised): 71 s on 4 vCPUs (Intel Xeon).", "r²SCAN+U single point (10 atoms, 6×6×6 k-mesh, spin-polarised): 84 s on 4 vCPUs (Intel Xeon).", "Together these used 10 vCPU-minutes."]}}